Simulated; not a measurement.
{"series": "Responses to fields and strains: ZrO2 with n Zn on cation sites and n W on cation sites, in a cell of 32 formula units, stress-free", "what_changes": "the number n", "about": "These values are gathered from the members' own records, and the series may have further members that aren't given here. A pair of members is compared in the methods that have both. The methods disagree on it if two put it in opposite orders, each by more than any stated margin, and it's otherwise too close to tell if one is within that margin. Signs are counted likewise. A percentage is null where the mean size is within the margin. Agreement between methods doesn't show that they're right.", "quantities": [{"quantity": "the polar phase's mean static permittivity", "methods_and_checks": ["DFT, for one domain at 0 K, from structures that the learned potential PET-MAD proposed. Each functional has its own relaxations. Against measurements, the static permittivity of stress-free cells in r²SCAN+rVV10 had errors of −31 to +145% (8 values) in HfO2 and its alloys and −11 to +27% (6 values) in ZrO2 and its alloys."], "members": [{"member": "n = 0 (Zr32O64)", "r²SCAN+rVV10": 25.0, "r²SCAN": 25.8, "PBEsol": 26.4, "LDA": 24.5, "HSE06": 24.8}, {"member": "n = 1 (Zr30ZnWO64)", "r²SCAN+rVV10": 26.2, "r²SCAN": 27.4, "PBEsol": 27.5, "LDA": 25.5, "HSE06": 26.4}, {"member": "n = 2 (Zr28Zn2W2O64)", "r²SCAN+rVV10": 26.7, "r²SCAN": 28.5, "PBEsol": 28.0, "LDA": 26.0, "HSE06": 27.7}], "agreement": {"margin": 0.3, "all methods": {"on_each_member's_sign": {"agree": 3, "disagree": 0}, "on_each_pair's_order": {"agree": 3, "disagree": 0}}, "r²SCAN against r²SCAN+rVV10": {"on_each_member's_sign": {"agree": 3, "disagree": 0}, "on_each_pair's_order": {"agree": 3, "disagree": 0}, "mean_difference": 1.27, "mean_absolute_difference_as_percent_of_the_mean_size": 4.9, "mean_absolute_difference_in_changes_between_members_as_percent_of_their_mean_size": 58.8}, "PBEsol against r²SCAN+rVV10": {"on_each_member's_sign": {"agree": 3, "disagree": 0}, "on_each_pair's_order": {"agree": 3, "disagree": 0}, "mean_difference": 1.33, "mean_absolute_difference_as_percent_of_the_mean_size": 5.1, "mean_absolute_difference_in_changes_between_members_as_percent_of_their_mean_size": 5.9}, "LDA against r²SCAN+rVV10": {"on_each_member's_sign": {"agree": 3, "disagree": 0}, "on_each_pair's_order": {"agree": 3, "disagree": 0}, "mean_difference": -0.633, "mean_absolute_difference_as_percent_of_the_mean_size": 2.4, "mean_absolute_difference_in_changes_between_members_as_percent_of_their_mean_size": 11.8}, "HSE06 against r²SCAN+rVV10": {"on_each_member's_sign": {"agree": 3, "disagree": 0}, "on_each_pair's_order": {"agree": 3, "disagree": 0}, "mean_difference": 0.333, "mean_absolute_difference_as_percent_of_the_mean_size": 1.8, "mean_absolute_difference_in_changes_between_members_as_percent_of_their_mean_size": 70.6}}}, {"quantity": "the polar phase's e33, in C/m²", "methods_and_checks": ["DFT, for one domain at 0 K, from structures that the learned potential PET-MAD proposed. Each functional has its own relaxations. Signs are for an axis along the polarisation, as counted from the fluorite structure. This quantity wasn't checked against measurements in HfO2 or ZrO2."], "members": [{"member": "n = 0 (Zr32O64)", "r²SCAN+rVV10": -1.66, "r²SCAN": -1.48, "PBEsol": -1.56, "LDA": -1.78, "HSE06": -1.41}, {"member": "n = 1 (Zr30ZnWO64)", "r²SCAN+rVV10": -1.81, "r²SCAN": -1.77, "PBEsol": -1.66, "LDA": -1.83, "HSE06": -1.73}, {"member": "n = 2 (Zr28Zn2W2O64)", "r²SCAN+rVV10": -1.8, "r²SCAN": -1.93, "PBEsol": -1.64, "LDA": -1.81, "HSE06": -1.84}], "agreement": {"margin": 0.015, "all methods": {"on_each_member's_sign": {"agree": 3, "disagree": 0}, "on_each_pair's_order": {"agree": 2, "disagree": 1}}, "r²SCAN against r²SCAN+rVV10": {"on_each_member's_sign": {"agree": 3, "disagree": 0}, "on_each_pair's_order": {"agree": 2, "disagree": 0, "too_close_to_tell": 1}, "mean_difference": 0.03, "mean_absolute_difference_as_percent_of_the_mean_size": 6.6, "mean_absolute_difference_in_changes_between_members_as_percent_of_their_mean_size": 206.7}, "PBEsol against r²SCAN+rVV10": {"on_each_member's_sign": {"agree": 3, "disagree": 0}, "on_each_pair's_order": {"agree": 2, "disagree": 0, "too_close_to_tell": 1}, "mean_difference": 0.137, "mean_absolute_difference_as_percent_of_the_mean_size": 7.8, "mean_absolute_difference_in_changes_between_members_as_percent_of_their_mean_size": 40.0}, "LDA against r²SCAN+rVV10": {"on_each_member's_sign": {"agree": 3, "disagree": 0}, "on_each_pair's_order": {"agree": 2, "disagree": 0, "too_close_to_tell": 1}, "mean_difference": -0.05, "mean_absolute_difference_as_percent_of_the_mean_size": 2.8, "mean_absolute_difference_in_changes_between_members_as_percent_of_their_mean_size": 73.3}, "HSE06 against r²SCAN+rVV10": {"on_each_member's_sign": {"agree": 3, "disagree": 0}, "on_each_pair's_order": {"agree": 2, "disagree": 0, "too_close_to_tell": 1}, "mean_difference": 0.0967, "mean_absolute_difference_as_percent_of_the_mean_size": 7.0, "mean_absolute_difference_in_changes_between_members_as_percent_of_their_mean_size": 193.3}}}, {"quantity": "the polar phase's d33 with its plane clamped, in pm/V", "methods_and_checks": ["DFT, for one domain at 0 K, from structures that the learned potential PET-MAD proposed. Each functional has its own relaxations. Signs are for an axis along the polarisation, as counted from the fluorite structure. This quantity wasn't checked against measurements in HfO2 or ZrO2."], "members": [{"member": "n = 0 (Zr32O64)", "r²SCAN+rVV10": -4.43, "r²SCAN": -3.9, "PBEsol": -4.29, "LDA": -4.76, "HSE06": -3.56}, {"member": "n = 1 (Zr30ZnWO64)", "r²SCAN+rVV10": -4.97, "r²SCAN": -4.87, "PBEsol": -4.72, "LDA": -5.05, "HSE06": -4.61}, {"member": "n = 2 (Zr28Zn2W2O64)", "r²SCAN+rVV10": -5.07, "r²SCAN": -5.58, "PBEsol": -4.74, "LDA": -5.04, "HSE06": -5.1}], "agreement": {"margin": 0.05, "all methods": {"on_each_member's_sign": {"agree": 3, "disagree": 0}, "on_each_pair's_order": {"agree": 2, "disagree": 0, "too_close_to_tell": 1}}, "r²SCAN against r²SCAN+rVV10": {"on_each_member's_sign": {"agree": 3, "disagree": 0}, "on_each_pair's_order": {"agree": 3, "disagree": 0}, "mean_difference": 0.04, "mean_absolute_difference_as_percent_of_the_mean_size": 7.9, "mean_absolute_difference_in_changes_between_members_as_percent_of_their_mean_size": 162.5}, "PBEsol against r²SCAN+rVV10": {"on_each_member's_sign": {"agree": 3, "disagree": 0}, "on_each_pair's_order": {"agree": 2, "disagree": 0, "too_close_to_tell": 1}, "mean_difference": 0.24, "mean_absolute_difference_as_percent_of_the_mean_size": 5.0, "mean_absolute_difference_in_changes_between_members_as_percent_of_their_mean_size": 29.7}, "LDA against r²SCAN+rVV10": {"on_each_member's_sign": {"agree": 3, "disagree": 0}, "on_each_pair's_order": {"agree": 2, "disagree": 0, "too_close_to_tell": 1}, "mean_difference": -0.127, "mean_absolute_difference_as_percent_of_the_mean_size": 3.0, "mean_absolute_difference_in_changes_between_members_as_percent_of_their_mean_size": 56.2}, "HSE06 against r²SCAN+rVV10": {"on_each_member's_sign": {"agree": 3, "disagree": 0}, "on_each_pair's_order": {"agree": 3, "disagree": 0}, "mean_difference": 0.4, "mean_absolute_difference_as_percent_of_the_mean_size": 8.7, "mean_absolute_difference_in_changes_between_members_as_percent_of_their_mean_size": 140.6}}}, {"quantity": "the tetragonal phase's mean static permittivity", "methods_and_checks": ["DFT, for one domain at 0 K, from structures that the learned potential PET-MAD proposed. Each functional has its own relaxations. Against measurements, the static permittivity of stress-free cells in r²SCAN+rVV10 had errors of −31 to +145% (8 values) in HfO2 and its alloys and −11 to +27% (6 values) in ZrO2 and its alloys."], "members": [{"member": "n = 0 (Zr32O64)", "r²SCAN+rVV10": 48.7, "r²SCAN": 56.8, "PBEsol": 51.5, "LDA": 40.2, "HSE06": 52.3}, {"member": "n = 1 (Zr30ZnWO64)", "note": "In HSE06 the tetragonal cell has distorted with the cell's own period, and only 77% of the Hf and Zr that could have eight bonds keep them. That can halve its permittivity. The other methods are in a less distorted form.", "r²SCAN+rVV10": 50.0, "r²SCAN": 58.1, "PBEsol": 53.0, "LDA": 43.2, "HSE06": 58.8}, {"member": "n = 2 (Zr28Zn2W2O64)", "note": "In r²SCAN+rVV10, r²SCAN, PBEsol and HSE06 the tetragonal cell has distorted with the cell's own period, and only 57 to 79% of the Hf and Zr that could have eight bonds keep them. That can halve its permittivity.", "r²SCAN+rVV10": 52.5, "r²SCAN": 50.4, "PBEsol": 61.0, "LDA": 44.8, "HSE06": 45.4}], "agreement": {"margin": 0.4, "all methods": {"on_each_member's_sign": {"agree": 3, "disagree": 0}, "on_each_pair's_order": {"agree": 1, "disagree": 2}}, "r²SCAN against r²SCAN+rVV10": {"on_each_member's_sign": {"agree": 3, "disagree": 0}, "on_each_pair's_order": {"agree": 1, "disagree": 2}, "mean_difference": 4.7, "mean_absolute_difference_as_percent_of_the_mean_size": 12.1, "mean_absolute_difference_in_changes_between_members_as_percent_of_their_mean_size": 268.4}, "PBEsol against r²SCAN+rVV10": {"on_each_member's_sign": {"agree": 3, "disagree": 0}, "on_each_pair's_order": {"agree": 3, "disagree": 0}, "mean_difference": 4.77, "mean_absolute_difference_as_percent_of_the_mean_size": 9.5, "mean_absolute_difference_in_changes_between_members_as_percent_of_their_mean_size": 150.0}, "LDA against r²SCAN+rVV10": {"on_each_member's_sign": {"agree": 3, "disagree": 0}, "on_each_pair's_order": {"agree": 3, "disagree": 0}, "mean_difference": -7.67, "mean_absolute_difference_as_percent_of_the_mean_size": 15.2, "mean_absolute_difference_in_changes_between_members_as_percent_of_their_mean_size": 44.7}, "HSE06 against r²SCAN+rVV10": {"on_each_member's_sign": {"agree": 3, "disagree": 0}, "on_each_pair's_order": {"agree": 1, "disagree": 2}, "mean_difference": 1.77, "mean_absolute_difference_as_percent_of_the_mean_size": 12.9, "mean_absolute_difference_in_changes_between_members_as_percent_of_their_mean_size": 418.4}}}, {"quantity": "the monoclinic phase's mean static permittivity", "methods_and_checks": ["DFT, for one domain at 0 K, from structures that the learned potential PET-MAD proposed. Each functional has its own relaxations. Against measurements, the static permittivity of stress-free cells in r²SCAN+rVV10 had errors of −31 to +145% (8 values) in HfO2 and its alloys and −11 to +27% (6 values) in ZrO2 and its alloys."], "members": [{"member": "n = 0 (Zr32O64)", "r²SCAN+rVV10": 19.8, "r²SCAN": 20.1, "PBEsol": 20.6, "LDA": 19.5, "HSE06": 19.2}, {"member": "n = 1 (Zr30ZnWO64)", "r²SCAN+rVV10": 20.6, "r²SCAN": 21.0, "PBEsol": 21.5, "LDA": 20.3, "HSE06": 20.1}, {"member": "n = 2 (Zr28Zn2W2O64)", "r²SCAN+rVV10": 21.2, "r²SCAN": 21.7, "PBEsol": 22.2, "LDA": 20.9, "HSE06": 21.0}], "agreement": {"margin": 0.2, "all methods": {"on_each_member's_sign": {"agree": 3, "disagree": 0}, "on_each_pair's_order": {"agree": 3, "disagree": 0}}, "r²SCAN against r²SCAN+rVV10": {"on_each_member's_sign": {"agree": 3, "disagree": 0}, "on_each_pair's_order": {"agree": 3, "disagree": 0}, "mean_difference": 0.4, "mean_absolute_difference_as_percent_of_the_mean_size": 1.9, "mean_absolute_difference_in_changes_between_members_as_percent_of_their_mean_size": 14.3}, "PBEsol against r²SCAN+rVV10": {"on_each_member's_sign": {"agree": 3, "disagree": 0}, "on_each_pair's_order": {"agree": 3, "disagree": 0}, "mean_difference": 0.9, "mean_absolute_difference_as_percent_of_the_mean_size": 4.4, "mean_absolute_difference_in_changes_between_members_as_percent_of_their_mean_size": 14.3}, "LDA against r²SCAN+rVV10": {"on_each_member's_sign": {"agree": 3, "disagree": 0}, "on_each_pair's_order": {"agree": 3, "disagree": 0}, "mean_difference": -0.3, "mean_absolute_difference_as_percent_of_the_mean_size": 1.5, "mean_absolute_difference_in_changes_between_members_as_percent_of_their_mean_size": 0.0}, "HSE06 against r²SCAN+rVV10": {"on_each_member's_sign": {"agree": 3, "disagree": 0}, "on_each_pair's_order": {"agree": 3, "disagree": 0}, "mean_difference": -0.433, "mean_absolute_difference_as_percent_of_the_mean_size": 2.1, "mean_absolute_difference_in_changes_between_members_as_percent_of_their_mean_size": 28.6}}}]}